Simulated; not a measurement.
{"formula": "Y5GaSe4", "space_group": "I4/m", "property": "phonon-limited electrical resistivity", "method": {"name": "Harmonic phonons and their coupling to the electrons by linear response in r²SCAN, without spin–orbit coupling, and then the Boltzmann equation, whose result our own script scales to the converged plasma energy", "program": "dft", "known_error": "In our tests it gave 0.35 to 1.6 times the measured resistivities of 37 compounds, and typically 0.85 times."}, "notes": ["The mesh of phonons stands for a supercell 12 Å wide. The electrons' smearing of 0.4 eV, with which the phonons were calculated, can hide a weak charge-density wave. For the sums over the Fermi surface, the phonons and their coupling were interpolated onto a much denser mesh.", "The resistivity that is given without an axis is the inverse of the conductivity's mean over directions, the mean free path is a mean too, and the plasma energy a root mean square.", "The mean free path isn't scaled to the converged plasma energy, and its convergence with the mesh for the Fermi surface wasn't checked. With an eighth of the points on the mesh for the Fermi surface, the resistivity comes out within 1%, and the wire's differs by under 1%. The full mesh's density of states is within 3% of the converged one. The phonons' own mesh wasn't refined.", "In our tests on 20 superconductors, λ in r²SCAN was typically 1.5 times the value inferred from experiment."], "values": {"resistivity_300K_microohm_cm": 28, "resistivity_by_axis_300K_microohm_cm": {"a": 30, "c": 24}, "resistivity_rise_300K_percent_per_K": 0.36, "resistivity_77K_microohm_cm": 4.5, "resistivity_of_8nm_wire_along_best_of_three_axes_300K_microohm_cm": 40, "current_weighted_mean_free_path_300K_nm": 8.3, "drude_lifetime_300K_fs": 12, "electronic_thermal_conductivity_by_wiedemann_franz_300K_W_per_m_K": 26, "plasma_energy_eV": 3.8, "plasma_energy_by_axis_eV": {"a": 3.6, "c": 4.2}, "root_mean_square_fermi_speed_1e6_m_per_s": 0.66, "states_of_both_spins_at_fermi_level_per_eV_per_atom": 0.31, "electron_phonon_coupling_lambda": 0.29, "transport_electron_phonon_coupling": 0.35, "phonon_energy_below_which_half_of_the_transport_coupling_lies_meV": 16, "phonon_energy_below_which_half_of_the_resistivity_at_77K_lies_meV": 15}, "structure": {"cell": {"a": 9.196, "c": 5.784}, "sites": [["Y", "2a", 0, 0, 0], ["Y", "8h", 0.2087, 0.4029, 0], ["Ga", "2b", 0, 0, 0.5], ["Se", "8h", 0.0971, 0.6974, 0]], "relaxed_in": "r²SCAN", "starting_structure": "a calculated one from the Alexandria database"}, "ground_state": {"method": "r²SCAN", "program": "dft", "energy_above_hull_meV_per_atom": 0, "magnetic_order": "none"}, "notes_on_the_results": {"notes": ["In μΩ cm, the resistivity is 1207 times the transport coupling, λ_tr, over the square of the plasma energy in eV, times 0.96 for how fully 300 K excites the phonons, and times 0.99 for the rest: the current favours the states that scatter least, and the bands change within kT of the Fermi level. The rise with temperature and the value at 77 K are by Ziman's formula, which at 77 K lay 10 to 80% above the full Boltzmann equation in our tests.", "The wire is a square one along c, the best of three directions at right angles, whose walls scatter every electron diffusely. Wires in other directions may differ: in our two tests on cubic metals, they gave up to 7% more in NiAl, and about twice as much in ReO₃."]}, "run_times": {"this_property": ["r²SCAN single point, 2 runs (10 atoms): 8 s (45 k-points) and 24 s (360 k-points) on 4 vCPUs (Intel Xeon).", "r²SCAN relaxation (10 atoms, 160 k-points, 2 steps): 7 s on 16 vCPUs (Intel Xeon).", "r²SCAN DFPT electron–phonon coupling with its ground state, Boltzmann resistivity and Eliashberg equations (10 atoms, 6×6×6 k-mesh, 2×2×2 q-mesh, 14×14×14 fine k- and q-mesh): 18 min on 60 vCPUs (Intel Xeon).", "Together these used 18 vCPU-hours."]}}